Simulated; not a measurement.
{"material": "amorphous SiO₂/largely crystalline HfO₂ with an oxide layer of 75% Zr and 25% Ge", "family": "dipole layers between amorphous silica and largely crystalline hafnia", "design": {"dopant": "Zr", "codopant": "Ge", "share": 25}, "added_cations_1e14_per_cm2": {"Ge": 1.81, "Zr": 5.44}, "method": "Learned potentials made this structure. NEP89 quenched the two films, and PET-MAD relaxed them, and then, with every mass set to 25 u, melted the middle of the stack at 5000 K, held it at 3200 K for 4.5 ps, cooled it to 1400 K in 9 ps and then to 100 K, and relaxed it. r²SCAN at 500 eV (PAW, Γ point, dipole correction) then relaxed it for up to 12 steps, towards 0.12 eV/Å. Atoms tagged 0 stayed where the potentials put them, and those tagged 2 moved as one body. The undoped stacks' and crystalline oxides' values were calculated beforehand in the DFT code, with the same PAW files. A threshold shift is the vacuum step of a blank, which is the same stack with a layer of HfO₂, less this stack's.", "check_against_measurements": "This method missed its check: for six elements, differences between mean shifts were 0.32 V off, where 0.25 was allowed and predicting no change gives 0.44. That supports a large change's direction, and not its size. The other quantities are unchecked. No measured shift was compared for Ge. No measured shift was compared for Zr.", "limits": "There is no silicon channel, gate metal or fixed charge, and the layer was put at the interface by hand. The potentials have no explicit long-range electrostatics. PET-MAD's energies favour large dipoles more than r²SCAN's do, so it probably exaggerates differences between layers. The slab's free faces can set its gap. The melt's height is fixed by an assumed volume for each oxide, which the added thickness mostly repeats.", "note": "This is one small glass. Its step scatters from glass to glass by 0.6 to 1.2 V, depending on the layer, so only the mean of many is a prediction. A state's shares are as the DFT code divides it among the atoms, and another division would give other shares.", "zero_of_the_shifts": "The blank only adds HfO₂ to HfO₂, which should shift nothing, yet its vacuum step lies 0.26 ± 0.05 V from that of the stack with no layer, for an unknown cause. So the zero of these shifts is unsure by about that much, and those from the blank were mostly more negative than the measured ones. This layer's mean shift is negative from the blank and positive from the stack with no layer, so the calculation doesn't show which way it moves a threshold.", "threshold_shift_of_all_cells_V": {"mean": -0.097, "standard_error": 0.07, "cells": 127, "mean_from_the_stack_with_no_layer": 0.168}, "r2SCAN": {"vacuum_step_hafnia_less_silica_eV": -1.36, "slab_gap_eV": 4.065, "highest_filled_state_shares": {"O": 0.96, "Si": 0.02, "Hf": 0.01, "Zr": 0.01, "Ge": 0.0}, "lowest_empty_state_shares": {"O": 0.46, "Si": 0.01, "Hf": 0.18, "Zr": 0.19, "Ge": 0.16}, "threshold_shift_V": -0.267, "largest_force_left_eV_per_angstrom": 0.331, "dopants": {"Ge": {"effective_coordination_number": 4.34, "oxygen_bond_angstrom": 1.798, "share_of_its_oxygens_on_Si": 0.25, "share_of_its_oxygens_on_Hf": 0.62}, "Zr": {"effective_coordination_number": 5.45, "oxygen_bond_angstrom": 2.093, "share_of_its_oxygens_on_Si": 0.37, "share_of_its_oxygens_on_Hf": 0.67}}, "Si_O_Si_bridges": 41, "oxygens_on_one_Si": 14, "O_O_bonds": 0}, "structure_from_the_learned_potentials": {"cell_angstrom": [10.5, 10.5, 29.0], "elements": "O O O Si O Si Si Si O O O O O O Si O Si Si O O O O O O Si O Si O O Si Si Si O Si O O O Si Si O O O O O O O O Si O O O Si O Si O O O O O O Si O Si O Si O Si O Si O Si O O O O O O O Hf O O O O O O Hf Hf Hf O Hf O Hf O O Hf O O O O O O O O O O Hf O O Hf O O O O Hf O Hf Hf O O O O Hf O Hf O O Hf O O O Hf Hf O O Hf Hf Hf Hf O Hf Hf O O Hf Zr O Zr Zr O Zr O O O O O Zr O O O Zr O O O Ge O O Ge O", "tags": "101000111111111001111000110001010101111100111011101011100000001001110000112112112122122211111222121211211222112211112222212112211111212222212221111111111111111111111111", "positions_angstrom": [[3.314, 9.436, 11.134], [4.009, 0.845, 5.638], [4.896, 1.239, 16.599], [4.506, 9.771, 5.753], [3.148, 3.468, 6.105], [2.521, 4.906, 6.701], [4.278, 4.874, 9.333], [9.331, 2.931, 9.151], [1.596, 1.967, 14.963], [4.158, 4.17, 12.57], [9.335, 5.71, 11.127], [0.667, 6.417, 14.329], [4.131, 5.977, 10.523], [7.017, 6.785, 10.832], [8.534, 1.585, 15.13], [4.399, 2.02, 7.998], [7.486, 9.611, 5.944], [4.001, 1.943, 9.616], [2.954, 7.826, 14.117], [2.525, 1.355, 9.772], [5.566, 9.303, 12.291], [7.993, 0.663, 5.803], [10.472, 0.589, 6.187], [8.596, 8.468, 5.53], [4.862, 10.008, 11.036], [7.349, 4.33, 12.564], [9.773, 7.464, 6.086], [3.448, 8.718, 5.041], [9.188, 4.302, 8.215], [1.696, 7.184, 13.318], [3.411, 1.947, 6.7], [6.58, 6.305, 9.3], [0.634, 7.739, 5.196], [5.391, 1.136, 15.105], [2.069, 1.305, 7.358], [0.893, 0.133, 11.243], [1.109, 8.375, 12.405], [8.582, 6.86, 10.289], [1.311, 1.654, 10.791], [8.439, 3.279, 10.47], [2.666, 6.396, 5.993], [0.243, 10.16, 8.583], [9.351, 8.269, 10.11], [3.957, 3.487, 10.041], [1.844, 2.451, 12.105], [9.349, 5.873, 6.013], [5.744, 9.7, 9.714], [1.701, 9.217, 11.14], [1.378, 8.302, 9.817], [8.902, 1.745, 8.081], [4.818, 1.148, 10.795], [9.834, 4.478, 6.726], [5.867, 4.899, 8.979], [8.752, 4.277, 11.729], [0.229, 2.477, 9.874], [1.863, 9.152, 6.882], [10.144, 7.732, 7.662], [6.03, 9.548, 5.171], [9.42, 3.087, 5.921], [0.948, 4.583, 6.875], [9.185, 1.55, 6.481], [3.348, 5.159, 8.059], [3.904, 5.718, 12.098], [7.209, 9.273, 7.507], [2.166, 7.961, 5.767], [9.583, 0.987, 16.365], [0.008, 8.598, 8.994], [8.104, 6.427, 8.766], [1.078, 0.036, 7.243], [4.611, 9.432, 7.35], [5.838, 8.989, 8.305], [5.655, 7.423, 8.693], [3.087, 9.772, 17.998], [0.554, 4.189, 20.263], [1.652, 4.361, 23.906], [0.157, 6.028, 18.73], [5.525, 6.163, 18.173], [4.09, 0.852, 23.956], [9.682, 0.868, 18.577], [8.314, 7.812, 20.11], [1.687, 2.614, 21.95], [8.556, 2.568, 18.237], [1.65, 0.861, 23.903], [6.903, 7.856, 23.907], [3.07, 7.672, 16.731], [5.528, 4.355, 22.433], [0.28, 4.358, 22.431], [8.196, 6.104, 23.531], [8.306, 4.521, 19.764], [7.221, 2.686, 19.827], [5.675, 9.598, 18.343], [1.818, 6.01, 19.849], [2.752, 5.43, 18.0], [4.093, 4.354, 23.957], [5.528, 0.853, 22.434], [9.341, 0.857, 23.959], [3.084, 0.796, 20.078], [1.689, 9.606, 21.949], [4.623, 10.368, 14.496], [9.344, 4.356, 23.956], [0.583, 2.475, 18.348], [0.541, 7.978, 20.258], [9.659, 2.609, 22.141], [0.524, 0.78, 20.268], [5.792, 2.779, 18.461], [8.194, 9.604, 23.532], [9.664, 9.609, 22.143], [4.411, 2.604, 22.143], [9.74, 7.882, 18.564], [3.1, 4.372, 20.241], [6.938, 6.107, 21.947], [9.662, 6.106, 22.137], [1.361, 9.806, 15.388], [7.084, 6.208, 19.776], [5.731, 7.836, 20.213], [4.425, 4.309, 18.72], [8.193, 2.606, 23.534], [4.413, 9.603, 22.141], [6.939, 9.6, 21.95], [6.903, 4.358, 23.903], [1.652, 7.855, 23.9], [6.815, 6.372, 16.314], [1.689, 6.103, 21.944], [5.824, 4.408, 13.772], [8.139, 6.578, 17.876], [4.413, 6.104, 22.14], [0.277, 0.86, 22.433], [5.814, 0.886, 20.247], [8.578, 9.596, 18.283], [5.791, 4.492, 20.299], [1.915, 9.648, 19.866], [1.946, 2.548, 19.861], [9.344, 7.854, 23.953], [9.561, 0.934, 13.984], [0.28, 7.855, 22.428], [5.531, 7.853, 22.434], [2.944, 6.103, 23.529], [2.943, 2.606, 23.532], [4.093, 7.853, 23.957], [9.909, 4.135, 18.457], [2.944, 9.602, 23.531], [6.936, 2.604, 21.951], [6.9, 0.855, 23.903], [4.453, 8.017, 18.308], [7.15, 9.602, 19.813], [5.765, 4.836, 15.685], [1.791, 5.888, 16.24], [4.569, 0.991, 18.517], [0.547, 7.629, 16.84], [2.808, 2.99, 13.776], [2.356, 6.058, 12.346], [2.6, 4.586, 14.942], [0.626, 9.694, 18.215], [5.05, 6.345, 13.108], [7.038, 0.999, 15.037], [9.613, 4.835, 14.633], [4.911, 2.489, 14.242], [5.813, 7.91, 15.686], [0.069, 4.71, 16.48], [4.83, 8.471, 13.991], [8.302, 0.883, 20.068], [8.509, 3.182, 15.178], [9.88, 3.968, 12.847], [0.424, 0.729, 15.105], [8.105, 6.033, 14.855], [3.294, 2.658, 18.342], [1.776, 8.957, 16.867], [3.014, 7.766, 19.688]]}, "structure_after_r2SCAN": {"cell_angstrom": [10.5, 10.5, 29.0], "elements": "O O O Si O Si Si Si O O O O O O Si O Si Si O O O O O O Si O Si O O Si Si Si O Si O O O Si Si O O O O O O O O Si O O O Si O Si O O O O O O Si O Si O Si O Si O Si O Si O O O O O O O Hf O O O O O O Hf Hf Hf O Hf O Hf O O Hf O O O O O O O O O O Hf O O Hf O O O O Hf O Hf Hf O O O O Hf O Hf O O Hf O O O Hf Hf O O Hf Hf Hf Hf O Hf Hf O O Hf Zr O Zr Zr O Zr O O O O O Zr O O O Zr O O O Ge O O Ge O", "tags": "101000111111111001111000110001010101111100111011101011100000001001110000112112112122122211111222121211211222112211112222212112211111212222212221111111111111111111111111", "positions_angstrom": [[3.33, 9.479, 11.302], [4.009, 0.845, 5.638], [4.401, 1.418, 16.461], [4.506, 9.771, 5.753], [3.148, 3.468, 6.105], [2.521, 4.906, 6.701], [4.262, 4.921, 9.359], [9.32, 2.935, 9.138], [1.146, 2.396, 14.802], [4.134, 4.402, 12.675], [9.329, 5.654, 11.068], [0.153, 6.52, 14.004], [4.046, 6.047, 10.504], [7.06, 6.88, 10.818], [7.977, 1.797, 14.914], [4.399, 2.02, 7.998], [7.486, 9.611, 5.944], [4.016, 1.995, 9.611], [2.453, 7.657, 14.271], [2.545, 1.399, 9.78], [5.572, 9.499, 12.388], [7.993, 0.663, 5.803], [10.472, 0.589, 6.187], [8.596, 8.468, 5.53], [4.888, 10.084, 11.066], [7.16, 4.503, 12.354], [9.773, 7.464, 6.086], [3.448, 8.718, 5.041], [9.188, 4.302, 8.215], [1.382, 7.17, 13.144], [3.411, 1.947, 6.7], [6.595, 6.336, 9.32], [0.634, 7.739, 5.196], [4.962, 1.243, 14.997], [2.069, 1.305, 7.358], [0.91, 0.247, 11.235], [1.011, 8.477, 12.302], [8.613, 6.853, 10.263], [1.322, 1.766, 10.768], [8.389, 3.218, 10.442], [2.666, 6.396, 5.993], [0.243, 10.16, 8.583], [9.444, 8.227, 10.12], [3.949, 3.527, 10.062], [1.806, 2.632, 12.043], [9.349, 5.873, 6.013], [5.703, 9.675, 9.734], [1.706, 9.33, 11.11], [1.475, 8.404, 9.773], [8.902, 1.745, 8.081], [4.852, 1.199, 10.764], [9.834, 4.478, 6.726], [5.861, 4.93, 9.051], [8.606, 4.273, 11.666], [0.246, 2.548, 9.821], [1.863, 9.152, 6.882], [10.144, 7.732, 7.662], [6.03, 9.548, 5.171], [9.42, 3.087, 5.921], [0.948, 4.583, 6.875], [9.185, 1.55, 6.481], [3.348, 5.159, 8.059], [3.794, 5.883, 12.09], [7.209, 9.273, 7.507], [2.166, 7.961, 5.767], [9.117, 1.485, 16.165], [0.058, 8.595, 8.981], [8.11, 6.427, 8.75], [1.078, 0.036, 7.243], [4.611, 9.432, 7.35], [5.838, 8.989, 8.305], [5.655, 7.423, 8.693], [2.603, 10.24, 17.903], [0.064, 4.658, 20.085], [1.144, 4.828, 23.724], [-0.335, 6.494, 18.567], [5.062, 6.646, 18.016], [3.583, 1.319, 23.774], [9.186, 1.348, 18.38], [7.823, 8.256, 19.889], [1.179, 3.081, 21.767], [8.057, 3.05, 18.048], [1.143, 1.328, 23.72], [6.395, 8.322, 23.725], [2.691, 8.181, 16.641], [5.02, 4.822, 22.251], [-0.228, 4.825, 22.248], [7.688, 6.571, 23.348], [7.808, 4.98, 19.6], [6.711, 3.151, 19.634], [5.214, 10.039, 18.23], [1.334, 6.469, 19.659], [2.28, 5.923, 17.788], [3.585, 4.821, 23.775], [5.02, 1.32, 22.252], [8.833, 1.324, 23.776], [2.577, 1.28, 19.937], [1.181, 10.073, 21.766], [4.077, 10.591, 14.298], [8.836, 4.823, 23.774], [0.092, 2.948, 18.176], [0.017, 8.475, 20.063], [9.152, 3.076, 21.958], [0.008, 1.236, 20.075], [5.302, 3.212, 18.244], [7.687, 10.071, 23.35], [9.157, 10.076, 21.961], [3.904, 3.071, 21.961], [9.269, 8.332, 18.358], [2.612, 4.841, 20.016], [6.43, 6.573, 21.765], [9.155, 6.573, 21.955], [0.933, 10.246, 15.214], [6.606, 6.65, 19.612], [5.238, 8.277, 20.07], [3.939, 4.754, 18.479], [7.686, 3.073, 23.351], [3.905, 10.07, 21.958], [6.431, 10.067, 21.768], [6.395, 4.825, 23.721], [1.145, 8.322, 23.718], [6.312, 6.704, 16.185], [1.181, 6.57, 21.762], [5.87, 4.498, 13.904], [7.689, 6.97, 17.667], [3.905, 6.571, 21.958], [-0.231, 1.326, 22.251], [5.322, 1.356, 20.084], [8.11, 10.06, 18.109], [5.282, 4.935, 20.094], [1.397, 10.133, 19.701], [1.456, 3.026, 19.677], [8.837, 8.321, 23.771], [9.081, 1.219, 13.808], [-0.228, 8.322, 22.246], [5.023, 8.32, 22.251], [2.436, 6.57, 23.347], [2.435, 3.072, 23.35], [3.585, 8.32, 23.775], [9.416, 4.611, 18.272], [2.436, 10.069, 23.349], [6.429, 3.071, 21.768], [6.392, 1.322, 23.721], [3.99, 8.476, 18.262], [6.691, 10.072, 19.647], [5.239, 5.132, 15.722], [1.517, 6.434, 15.945], [4.067, 1.441, 18.382], [0.153, 8.044, 16.63], [2.608, 3.303, 13.767], [2.177, 6.096, 12.226], [2.254, 4.894, 14.888], [0.146, 10.143, 18.0], [4.802, 6.72, 13.039], [6.596, 0.965, 14.974], [9.188, 5.06, 14.482], [4.679, 2.685, 14.23], [5.444, 8.29, 15.48], [-0.47, 5.077, 16.286], [4.42, 8.668, 13.845], [7.81, 1.362, 19.873], [7.609, 3.383, 14.8], [9.631, 3.946, 12.89], [-0.026, 1.165, 14.92], [7.454, 6.041, 14.653], [2.805, 3.106, 18.144], [1.341, 9.423, 16.714], [2.507, 8.228, 19.58]]}, "run_times": ["melt and quench of 2 cells with the learned potential PET-MAD, 64 runs (168 atoms): 2,061 to 4,903 s each on 4 vCPUs (AMD EPYC, Intel Xeon).", "r²SCAN relaxation, 128 runs (168 atoms): 101 to 600 s each on 16 vCPUs (AMD EPYC, Intel Xeon).", "HSE06 single point, 4 runs (168 atoms): 434 to 776 s each on 16 vCPUs (AMD EPYC, Intel Xeon)."]}